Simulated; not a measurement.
{"formula": "Ba4Zr3S10", "space_group": "I4/mmm", "property": "quasiparticle band gap", "method": {"name": "G₀W₀ from r²SCAN, without phonons or spin–orbit coupling, but for the values that name the coupling", "program": "dft", "known_error": "In our tests on nine chalcogenides, nitrides and silicides of early transition metals, G₀W₀ from r²SCAN missed the measured gap by 0.15 eV on average, and was usually too wide."}, "notes": ["For the gap with spin–orbit coupling, each band edge is moved as the coupling moves it in r²SCAN.", "The DFT code gives the quasiparticle levels, and our own scripts extrapolate them in plane waves and k-points and interpolate them onto a denser mesh of k-points.", "Coordinates of k are in the reciprocal axes of the conventional cell."], "values": {"band_gap_eV": 1.51, "gap_type": "indirect", "valence_top_at": "zone-boundary point k = (0.5, 0.5, 0)", "conduction_bottom_at": "zone-boundary point k = (0, 0, 1)", "least_direct_gap_eV": 1.88, "least_direct_gap_at": "Γ", "numerical_error_eV": 0.07, "quasiparticle_weight_at_valence_top": 0.74, "quasiparticle_weight_at_conduction_bottom": 0.77, "gap_between_the_same_states_in_r²SCAN_eV": 0.74, "gap_between_the_same_states_with_bare_exchange_eV": 7.5, "band_gap_with_spin_orbit_eV": 1.51, "least_direct_gap_with_spin_orbit_eV": 1.83}, "structure": {"cell": {"a": 5.001, "c": 35.61}, "sites": [["Ba", "4e", 0, 0, 0.3001], ["Ba", "4e", 0, 0, 0.4322], ["Zr", "2a", 0, 0, 0], ["Zr", "4e", 0, 0, 0.143], ["S", "4c", 0, 0.5, 0], ["S", "4e", 0, 0, 0.0705], ["S", "4e", 0, 0, 0.2132], ["S", "8g", 0, 0.5, 0.1392]], "relaxed_in": "r²SCAN+rVV10", "starting_structure": "a calculated one from the Materials Project"}, "ground_state": {"method": "r²SCAN+rVV10", "program": "dft", "energy_above_hull_meV_per_atom": 13, "band_gap_eV": 0.73, "magnetic_order": "none"}, "notes_on_the_results": {"notes": ["G₀W₀ starts from r²SCAN without rVV10, whose gap on this structure is 0.74 eV.", "On 49 k-points, with the screening and the empty bands cut off at 100 eV, G₀W₀'s gap is an unconverged 1.43 eV. Extrapolating the mesh, from 25 and 49 points, changes that by +0.02 eV. Extrapolating the basis, by runs with harder PAW files and cutoffs of up to 260 eV on a coarser mesh, and by a remainder that is fitted to higher cutoffs in small cells, changes it by +0.05 eV. An edge lies between the mesh's points, where the correction is interpolated. The numerical error is about ±0.07 eV, mostly from the basis.", "Spin–orbit coupling changes r²SCAN's gap by under 0.02 eV."]}, "run_times": {"this_property": ["G₀W₀@r²SCAN quasiparticle energies with their ground state, 3 runs (17 atoms): from 34 s (9 k-points, 1,156 bands, 105 eV screening cutoff) to 95 s (9 k-points, 2,211 bands, 165 eV screening cutoff) on 16 vCPUs (Intel Xeon), summing to 3.0 min.", "G₀W₀@r²SCAN quasiparticle energies with their ground state, 2 runs (17 atoms): 62 s (49 k-points, 1,079 bands, 100 eV screening cutoff) and 4.5 min (9 k-points, 4,307 bands, 260 eV screening cutoff) on 60 vCPUs (Intel Xeon).", "G₀W₀@r²SCAN quasiparticle energies with their ground state (17 atoms, 9 k-points, 1,079 bands, 100 eV screening cutoff): 70 s on 4 vCPUs (Intel Xeon).", "r²SCAN+rVV10 single point with band energies (17 atoms, 49 k-points, bands at 16 k-points): 6 s on 16 vCPUs (Intel Xeon).", "r²SCAN single point, 2 runs (17 atoms): 8 s (25 k-points) and 24 s (128 k-points) on 4 vCPUs (AMD EPYC).", "r²SCAN single point with band energies (17 atoms, 49 k-points, bands at 44 k-points): 10 s on 16 vCPUs (AMD EPYC).", "r²SCAN single point with band energies (17 atoms, 49 k-points, bands at 7 k-points): 18 s on 4 vCPUs (AMD EPYC).", "r²SCAN+SOC single point with band energies (17 atoms, 49 k-points, with a search for the band edges over many further k-points): 63 s on 16 vCPUs (Intel Xeon).", "Together these used 6.9 vCPU-hours."]}}